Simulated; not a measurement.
{"formula": "MnAlCl5", "space_group": "C2/c", "property": "band gap", "method": {"name": "HSE06, without phonons or spin–orbit coupling", "program": "dft"}, "notes": ["Excitations within a partly filled d shell can absorb light far below this gap.", "Coordinates of k are in the reciprocal axes of the conventional cell.", "The remaining notes are on the crystal's structure and ground state.", "r²SCAN+U+rVV10 can choose the wrong magnetic order, or give one to a crystal that really has none."], "values": {"band_gap_eV": 5.21, "gap_type": "indirect", "valence_top_at": "zone-boundary point k = (0.5, 0.5, −0.5)", "conduction_bottom_at": "Γ", "least_direct_gap_eV": 5.34, "least_direct_gap_at": "Γ", "sizes_of_the_largest_moments_within_atomic_spheres_μB": {"Mn": 4.43}}, "structure": {"cell": {"a": 9.653, "b": 9.188, "c": 9.296, "beta": 118.54}, "sites": [["Mn", "4a", 0, 0, 0], ["Al", "4e", 0, 0.4045, 0.25], ["Cl", "4e", 0, 0.924, 0.25], ["Cl", "8f", 0.0256, 0.2786, 0.4557], ["Cl", "8f", 0.1986, 0.4503, 0.8388]], "relaxed_in": "r²SCAN+U+rVV10 (U = 1.7 eV on Mn)", "starting_structure": "a calculated one from the Alexandria database"}, "ground_state": {"method": "r²SCAN+U+rVV10", "program": "dft", "energy_above_hull_meV_per_atom": 60, "band_gap_eV": 4.43, "magnetic_order": "antiferromagnetic"}, "notes_on_the_results": {"on_the_method": {"known_error": "We have no test on such salts of divalent manganese, and in our tests on ten ionic halides without moments, to which it gave 4 to 6 eV, HSE06 was 1.1 to 2.6 eV narrower than the measured band gap."}}, "run_times": {"this_property": ["HSE06 single point with band energies (14 atoms, 18 k-points, bands at 5 k-points, spin-polarised): 38 s on 16 vCPUs (Intel Xeon)."]}}